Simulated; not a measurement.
{"formula": "Be(OH)2", "space_group": "P2_12_12_1", "property": "shifts of the vibrations at Γ with pressure", "method": {"name": "harmonic modes at Γ, from force constants by perturbation theory in r²SCAN, in cells with 2% less and more volume, with the shape and atoms relaxed", "program": "The DFT code, with our own scripts for the modes and their slopes", "known_error": "In our tests on 14 insulators without moments, half of 62 measured slopes, all under 10 cm⁻¹ per GPa, were met within 0.4, and nine in ten within 1.1."}, "notes": ["A Grüneisen parameter is −d ln ν/d ln V, and a slope is that times the frequency over the bulk modulus, both at zero pressure and 0 K.", "In our tests, two codes' Grüneisen parameters differed by up to 0.15 for lines above 170 cm⁻¹, and mostly by up to 0.4 for those from 90 to 150, and none under 90 was compared. For a line near 90 cm⁻¹ that pressure softens fast, they were −5.9 and −4.4.", "Polar modes are taken at their transverse frequencies.", "The remaining notes are on the crystal's structure and ground state.", "The gap in r²SCAN is typically 20 to 30% too narrow, by our tests."], "values": {"highest_mode_slope_cm-1_per_GPa": -18.8, "highest_mode_gruneisen_parameter": -0.29, "least_gruneisen_parameter_of_modes_from_50_cm-1": -0.44, "modes": [{"frequency_cm-1": 112, "symmetry": "A", "allowed_in": "Raman", "gruneisen_parameter": -0.2, "slope_cm-1_per_GPa": -0.3, "kinetic_energy_and_motion": "O 86%; shifts OH groups"}, {"frequency_cm-1": 172, "symmetry": "A", "allowed_in": "Raman", "gruneisen_parameter": 2.97, "slope_cm-1_per_GPa": 9.1, "kinetic_energy_and_motion": "O 85%; shifts OH groups"}, {"frequency_cm-1": 231, "symmetry": "B3", "allowed_in": "Raman and infrared", "gruneisen_parameter": 1.54, "slope_cm-1_per_GPa": 6.3, "kinetic_energy_and_motion": "O 94%; shifts OH groups"}, {"frequency_cm-1": 244, "symmetry": "B2", "allowed_in": "Raman and infrared", "gruneisen_parameter": 1.74, "slope_cm-1_per_GPa": 7.6, "kinetic_energy_and_motion": "O 91%; shifts OH groups"}, {"frequency_cm-1": 253, "symmetry": "B1", "allowed_in": "Raman and infrared", "gruneisen_parameter": 0.11, "slope_cm-1_per_GPa": 0.5, "kinetic_energy_and_motion": "O 87%; shifts OH groups"}, {"frequency_cm-1": 297, "symmetry": "B2", "allowed_in": "Raman and infrared", "gruneisen_parameter": 1.19, "slope_cm-1_per_GPa": 6.3, "kinetic_energy_and_motion": "O 89%; shifts OH groups"}, {"frequency_cm-1": 300, "symmetry": "B1", "allowed_in": "Raman and infrared", "gruneisen_parameter": 0.73, "slope_cm-1_per_GPa": 3.9, "kinetic_energy_and_motion": "O 78%, Be 17%; shifts OH groups"}, {"frequency_cm-1": 300, "symmetry": "B3", "allowed_in": "Raman and infrared", "gruneisen_parameter": 1.1, "slope_cm-1_per_GPa": 5.9, "kinetic_energy_and_motion": "O 86%; shifts OH groups"}, {"frequency_cm-1": 353, "symmetry": "A", "allowed_in": "Raman", "gruneisen_parameter": 0.6, "slope_cm-1_per_GPa": 3.8, "kinetic_energy_and_motion": "O 68%, Be 24%; shifts OH groups"}, {"frequency_cm-1": 355, "symmetry": "B1", "allowed_in": "Raman and infrared", "gruneisen_parameter": 1.07, "slope_cm-1_per_GPa": 6.8, "kinetic_energy_and_motion": "O 91%; shifts OH groups"}, {"frequency_cm-1": 370, "symmetry": "A", "allowed_in": "Raman", "gruneisen_parameter": 0.52, "slope_cm-1_per_GPa": 3.4, "kinetic_energy_and_motion": "O 66%, Be 26%; shifts OH groups"}, {"frequency_cm-1": 371, "symmetry": "B2", "allowed_in": "Raman and infrared", "gruneisen_parameter": 0.34, "slope_cm-1_per_GPa": 2.2, "kinetic_energy_and_motion": "O 90%; shifts OH groups"}, {"frequency_cm-1": 382, "symmetry": "B3", "allowed_in": "Raman and infrared", "gruneisen_parameter": 0.26, "slope_cm-1_per_GPa": 1.8, "kinetic_energy_and_motion": "O 86%; shifts OH groups"}, {"frequency_cm-1": 414, "symmetry": "A", "allowed_in": "Raman", "gruneisen_parameter": 1.08, "slope_cm-1_per_GPa": 8.0, "kinetic_energy_and_motion": "O 93%; shifts OH groups"}, {"frequency_cm-1": 437, "symmetry": "B1", "allowed_in": "Raman and infrared", "gruneisen_parameter": 0.41, "slope_cm-1_per_GPa": 3.2, "kinetic_energy_and_motion": "O 82%; shifts OH groups"}, {"frequency_cm-1": 458, "symmetry": "B3", "allowed_in": "Raman and infrared", "gruneisen_parameter": 0.54, "slope_cm-1_per_GPa": 4.4, "kinetic_energy_and_motion": "O 57%, Be 23%, H 20%; shifts OH groups"}, {"frequency_cm-1": 462, "symmetry": "A", "allowed_in": "Raman", "gruneisen_parameter": 0.46, "slope_cm-1_per_GPa": 3.8, "kinetic_energy_and_motion": "O 83%; shifts OH groups"}, {"frequency_cm-1": 473, "symmetry": "B2", "allowed_in": "Raman and infrared", "gruneisen_parameter": 0.3, "slope_cm-1_per_GPa": 2.5, "kinetic_energy_and_motion": "O 60%, Be 26%; shifts OH groups"}, {"frequency_cm-1": 555, "symmetry": "B2", "allowed_in": "Raman and infrared", "gruneisen_parameter": 0.67, "slope_cm-1_per_GPa": 6.7, "kinetic_energy_and_motion": "O 82%; shifts OH groups"}, {"frequency_cm-1": 559, "symmetry": "B3", "allowed_in": "Raman and infrared", "gruneisen_parameter": 0.78, "slope_cm-1_per_GPa": 7.7, "kinetic_energy_and_motion": "O 81%; shifts OH groups"}, {"frequency_cm-1": 597, "symmetry": "B1", "allowed_in": "Raman and infrared", "gruneisen_parameter": 0.98, "slope_cm-1_per_GPa": 10.5, "kinetic_energy_and_motion": "H 81%; turns OH groups"}, {"frequency_cm-1": 659, "symmetry": "B1", "allowed_in": "Raman and infrared", "gruneisen_parameter": 0.51, "slope_cm-1_per_GPa": 6.0, "kinetic_energy_and_motion": "O 90%; shifts OH groups"}, {"frequency_cm-1": 671, "symmetry": "B3", "allowed_in": "Raman and infrared", "gruneisen_parameter": 0.85, "slope_cm-1_per_GPa": 10.2, "kinetic_energy_and_motion": "H 56%, O 29%, Be 15%; turns OH groups"}, {"frequency_cm-1": 677, "symmetry": "B2", "allowed_in": "Raman and infrared", "gruneisen_parameter": 0.91, "slope_cm-1_per_GPa": 11.0, "kinetic_energy_and_motion": "H 53%, Be 25%, O 21%; stretches Be–O"}, {"frequency_cm-1": 687, "symmetry": "A", "allowed_in": "Raman", "gruneisen_parameter": 0.8, "slope_cm-1_per_GPa": 9.9, "kinetic_energy_and_motion": "Be 47%, H 35%, O 18%; stretches Be–O"}, {"frequency_cm-1": 710, "symmetry": "A", "allowed_in": "Raman", "gruneisen_parameter": 0.86, "slope_cm-1_per_GPa": 10.9, "kinetic_energy_and_motion": "Be 48%, H 30%, O 22%; stretches Be–O"}, {"frequency_cm-1": 722, "symmetry": "A", "allowed_in": "Raman", "gruneisen_parameter": 0.82, "slope_cm-1_per_GPa": 10.6, "kinetic_energy_and_motion": "Be 49%, O 26%, H 25%; stretches Be–O"}, {"frequency_cm-1": 735, "symmetry": "B2", "allowed_in": "Raman and infrared", "gruneisen_parameter": 0.86, "slope_cm-1_per_GPa": 11.3, "kinetic_energy_and_motion": "Be 61%, O 30%; stretches Be–O"}, {"frequency_cm-1": 737, "symmetry": "B3", "allowed_in": "Raman and infrared", "gruneisen_parameter": 0.83, "slope_cm-1_per_GPa": 10.9, "kinetic_energy_and_motion": "Be 66%, O 27%; stretches Be–O"}, {"frequency_cm-1": 744, "symmetry": "B1", "allowed_in": "Raman and infrared", "gruneisen_parameter": 0.68, "slope_cm-1_per_GPa": 9.1, "kinetic_energy_and_motion": "Be 66%, O 31%; stretches Be–O"}, {"frequency_cm-1": 762, "symmetry": "A", "allowed_in": "Raman", "gruneisen_parameter": 0.86, "slope_cm-1_per_GPa": 11.7, "kinetic_energy_and_motion": "H 44%, Be 38%, O 18%; stretches Be–O"}, {"frequency_cm-1": 765, "symmetry": "B2", "allowed_in": "Raman and infrared", "gruneisen_parameter": 0.78, "slope_cm-1_per_GPa": 10.7, "kinetic_energy_and_motion": "H 48%, Be 45%; stretches Be–O"}, {"frequency_cm-1": 771, "symmetry": "B3", "allowed_in": "Raman and infrared", "gruneisen_parameter": 0.58, "slope_cm-1_per_GPa": 7.9, "kinetic_energy_and_motion": "Be 61%, H 22%, O 17%; stretches Be–O"}, {"frequency_cm-1": 804, "symmetry": "B2", "allowed_in": "Raman and infrared", "gruneisen_parameter": 0.65, "slope_cm-1_per_GPa": 9.3, "kinetic_energy_and_motion": "Be 51%, H 35%; stretches Be–O"}, {"frequency_cm-1": 813, "symmetry": "B3", "allowed_in": "Raman and infrared", "gruneisen_parameter": 0.69, "slope_cm-1_per_GPa": 9.9, "kinetic_energy_and_motion": "H 45%, Be 41%; stretches Be–O"}, {"frequency_cm-1": 850, "symmetry": "B1", "allowed_in": "Raman and infrared", "gruneisen_parameter": 0.77, "slope_cm-1_per_GPa": 11.6, "kinetic_energy_and_motion": "Be 42%, H 42%, O 16%; stretches Be–O"}, {"frequency_cm-1": 866, "symmetry": "A", "allowed_in": "Raman", "gruneisen_parameter": 1.12, "slope_cm-1_per_GPa": 17.3, "kinetic_energy_and_motion": "H 71%, Be 19%; turns OH groups"}, {"frequency_cm-1": 903, "symmetry": "B1", "allowed_in": "Raman and infrared", "gruneisen_parameter": 0.5, "slope_cm-1_per_GPa": 8.1, "kinetic_energy_and_motion": "Be 66%, H 20%; stretches Be–O"}, {"frequency_cm-1": 928, "symmetry": "B3", "allowed_in": "Raman and infrared", "gruneisen_parameter": 0.82, "slope_cm-1_per_GPa": 13.7, "kinetic_energy_and_motion": "H 69%, Be 25%; turns OH groups"}, {"frequency_cm-1": 934, "symmetry": "B1", "allowed_in": "Raman and infrared", "gruneisen_parameter": 0.73, "slope_cm-1_per_GPa": 12.1, "kinetic_energy_and_motion": "H 49%, Be 44%"}, {"frequency_cm-1": 943, "symmetry": "B2", "allowed_in": "Raman and infrared", "gruneisen_parameter": 0.82, "slope_cm-1_per_GPa": 13.8, "kinetic_energy_and_motion": "H 70%, Be 19%; turns OH groups"}, {"frequency_cm-1": 1085, "symmetry": "A", "allowed_in": "Raman", "gruneisen_parameter": 0.32, "slope_cm-1_per_GPa": 6.3, "kinetic_energy_and_motion": "H 86%; turns OH groups"}, {"frequency_cm-1": 1103, "symmetry": "A", "allowed_in": "Raman", "gruneisen_parameter": 0.27, "slope_cm-1_per_GPa": 5.4, "kinetic_energy_and_motion": "H 85%; turns OH groups"}, {"frequency_cm-1": 1108, "symmetry": "B1", "allowed_in": "Raman and infrared", "gruneisen_parameter": 0.54, "slope_cm-1_per_GPa": 10.7, "kinetic_energy_and_motion": "H 92%; turns OH groups"}, {"frequency_cm-1": 1116, "symmetry": "B3", "allowed_in": "Raman and infrared", "gruneisen_parameter": 0.38, "slope_cm-1_per_GPa": 7.5, "kinetic_energy_and_motion": "H 84%; turns OH groups"}, {"frequency_cm-1": 1129, "symmetry": "B2", "allowed_in": "Raman and infrared", "gruneisen_parameter": 0.33, "slope_cm-1_per_GPa": 6.6, "kinetic_energy_and_motion": "H 80%; turns OH groups"}, {"frequency_cm-1": 1135, "symmetry": "B1", "allowed_in": "Raman and infrared", "gruneisen_parameter": 0.65, "slope_cm-1_per_GPa": 13.1, "kinetic_energy_and_motion": "H 93%; turns OH groups"}, {"frequency_cm-1": 1137, "symmetry": "B2", "allowed_in": "Raman and infrared", "gruneisen_parameter": 0.46, "slope_cm-1_per_GPa": 9.2, "kinetic_energy_and_motion": "H 81%; turns OH groups"}, {"frequency_cm-1": 1177, "symmetry": "B3", "allowed_in": "Raman and infrared", "gruneisen_parameter": 0.52, "slope_cm-1_per_GPa": 11.0, "kinetic_energy_and_motion": "H 85%; turns OH groups"}, {"frequency_cm-1": 3489, "symmetry": "B2", "allowed_in": "Raman and infrared", "gruneisen_parameter": -0.44, "slope_cm-1_per_GPa": -27.6, "kinetic_energy_and_motion": "H 94%; stretches O–H"}, {"frequency_cm-1": 3489, "symmetry": "A", "allowed_in": "Raman", "gruneisen_parameter": -0.44, "slope_cm-1_per_GPa": -27.4, "kinetic_energy_and_motion": "H 94%; stretches O–H"}, {"frequency_cm-1": 3528, "symmetry": "B1", "allowed_in": "Raman and infrared", "gruneisen_parameter": -0.36, "slope_cm-1_per_GPa": -22.4, "kinetic_energy_and_motion": "H 94%; stretches O–H"}, {"frequency_cm-1": 3531, "symmetry": "B3", "allowed_in": "Raman and infrared", "gruneisen_parameter": -0.35, "slope_cm-1_per_GPa": -21.9, "kinetic_energy_and_motion": "H 94%; stretches O–H"}, {"frequency_cm-1": 3559, "symmetry": "B1", "allowed_in": "Raman and infrared", "gruneisen_parameter": -0.35, "slope_cm-1_per_GPa": -22.4, "kinetic_energy_and_motion": "H 94%; stretches O–H"}, {"frequency_cm-1": 3560, "symmetry": "B3", "allowed_in": "Raman and infrared", "gruneisen_parameter": -0.34, "slope_cm-1_per_GPa": -21.9, "kinetic_energy_and_motion": "H 94%; stretches O–H"}, {"frequency_cm-1": 3570, "symmetry": "A", "allowed_in": "Raman", "gruneisen_parameter": -0.32, "slope_cm-1_per_GPa": -20.6, "kinetic_energy_and_motion": "H 94%; stretches O–H"}, {"frequency_cm-1": 3582, "symmetry": "B2", "allowed_in": "Raman and infrared", "gruneisen_parameter": -0.29, "slope_cm-1_per_GPa": -18.8, "kinetic_energy_and_motion": "H 94%; stretches O–H"}], "bulk_modulus_GPa": 56, "percent_change_of_axes_for_1_percent_of_volume": {"a": 0.44, "b": 0.36, "c": 0.2}}, "structure": {"cell": {"a": 4.506, "b": 4.632, "c": 6.964}, "sites": [["Be", "4a", 0.0373, 0.1992, 0.1265], ["O", "4a", 0.1573, 0.9059, 0.2274], ["O", "4a", 0.1811, 0.6099, 0.5513], ["H", "4a", 0.1443, 0.0781, 0.7822], ["H", "4a", 0.2277, 0.4067, 0.5701]], "relaxed_in": "r²SCAN", "starting_structure": "a measured one from the Crystallography Open Database"}, "ground_state": {"method": "r²SCAN", "program": "dft", "energy_above_hull_meV_per_atom": 0, "magnetic_order": "none"}, "notes_on_the_results": {"notes": ["A separate calculation of its harmonic spectrum, by frozen waves, found no imaginary mode at its own wavevectors."]}, "run_times": {"this_property": ["r²SCAN relaxation in a fixed cell, 6 runs (20 atoms, 240 k-points): from 8 s (1 step) to 14 s (5 steps) on 16 vCPUs (AMD EPYC), summing to 68 s.", "r²SCAN DFPT Γ-point phonons with their ground state, 3 runs (20 atoms, 72 k-points): 11 to 37 s each on 16 vCPUs, summing to 77 s.", "Together these used 39 vCPU-minutes."]}}